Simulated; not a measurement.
{"formula": "Zr2Pd2Cu", "space_group": "P4/mbm", "property": "optical response and colour of a metal", "method": {"name": "r²SCAN", "program": "dft", "known_error": "In our tests on 21 metals, its reflectance near 633 nm missed the measured one by 4 percentage points in the median, but by 19 to 28 in copper, TiN and AuAl₂, and in an earlier test by 38 in VN."}, "notes": ["The spectrum is that of independent particles, without local fields or spin–orbit coupling. The free electrons' damping isn't calculated, but taken as 0.1 eV. The transitions between bands are smeared by 0.1 eV, and their lifetimes, which would smooth peaks and dips, are left out.", "A reflectance is a flat surface's at normal incidence, and the colour is that of its mirror reflection in daylight. They and ε are means over polarisations. The film is free-standing and has that mean ε, and the sunlight is AM1.5G. The sphere is far smaller than the wavelength, and a value for a range is a mean over photon energy. The dip is the lowest clear local minimum from 390 to 750 nm, and its place is only rough.", "r²SCAN puts the filled d bands of Cu too high, so any transitions from them begin too low, in a true metal by some tenths of an eV.", "The lowest plasmon is taken as the first energy at which ε₁ rises through zero with an ε₂ under 2, or under 5 if that zero is sharp. The strongest peak of energy loss can lie far higher. Over 8 eV ε₁ often grazes zero, so the plasmon can be many eV wide, and another zero could have counted. Its energy hasn't been tested against measurement."], "structure": {"cell": {"a": 7.262, "c": 3.427}, "sites": [["Zr", "4g", 0.1751, 0.6751, 0], ["Pd", "4h", 0.3691, 0.8691, 0.5], ["Cu", "2b", 0, 0, 0.5]], "relaxed_in": "r²SCAN", "starting_structure": "a calculated one from the Alexandria database"}, "values": {"unscreened_plasma_energy_of_free_electrons_eV": 3.86, "least_unscreened_plasma_energy_over_polarisations_eV": 3.61, "polarisation_of_plasmon_and_onset": "along c", "lowest_plasmon_eV": 12.55, "interband_onset_eV": null, "reflectance_percent": {"450 nm": 48, "550 nm": 50, "633 nm": 51, "650 nm": 52}, "permittivity_at_633_nm": {"ε1": 0.77, "ε2": 17}, "dip_in_reflectance": {"wavelength_nm": 450, "reflectance_percent": 48}, "interband_ε2": {"0.5 eV": 65, "0.75 eV": 53, "1 eV": 34, "1.25 eV": 25, "1.5 eV": 20, "2 eV": 17, "3 eV": 18, "5 eV": 9.5}, "colour_CIELAB": {"L*": 76, "a*": 0, "b*": 1, "C*": 1}, "sunlight_absorbed_by_an_opaque_piece_percent": 43, "daylight_through_a_10_nm_film_percent": 25, "width_of_hyperbolic_range_eV": 0.0, "absorption_of_a_small_sphere_in_water_um2_per_um3": {"400 to 700 nm": 14, "700 to 1350 nm": 6.0}, "mean_interband_ε2_from_800_to_2500_nm": 37}, "ground_state": {"method": "r²SCAN", "program": "dft", "energy_above_hull_meV_per_atom": 143, "magnetic_order": "none"}, "notes_on_the_results": {"notes": ["The free electrons' plasma energy is 3.86 eV (3.6 across c and 4.3 along c). The plasmon is given for light polarised along c, where the crystal conducts best. That polarisation's ε₁ first rises through zero at 0.68 eV, but with an ε₂ of 62 that is too damped to count as a plasmon. The lowest zero that is sharp, or has little loss, is the plasmon at 12.55 eV.", "For light polarised along c, the ε₂ of the transitions between bands is already over 1 at 0.3 eV, the lowest energy that is looked at, so no onset is given. A clear window, in which it stays under 1 just above the plasmon, is looked for only where the plasmon lies under 5 eV.", "At 633 nm, by axis, ε is 1.5 + 17i across c and −0.62 + 17i along c. Depending on the polarisation, it reflects 50% across c and 52% along c, a contrast of 2 points.", "The absorption of a small sphere of it in water has no strong, clear peak between 0.5 and 5 eV, but rises to 53 μm² per μm³ by 5 eV. The sphere's plasmon needs ε₁ near −3.5 and a small ε₂.", "From 1.47 eV to 1.99 eV, ε₁ is negative for one polarisation and positive for another, and that is the widest of several such stretches. But to count as hyperbolic it has to be larger in size than ε₂ in both, and no such range is 0.05 eV wide. Within that stretch it comes nearest at 1.68 eV, where ε is 1.9 + 19i across c and −2.4 + 22i along c."]}, "run_times": {"this_property": ["r²SCAN single point with independent-particle optics (10 atoms, 350 k-points, 175-point k-mesh for the optics, 177 bands, k·p interpolation between the k-points): 3.0 min on 4 vCPUs (Intel Xeon)."]}}